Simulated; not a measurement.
{"formula": "Mg3Ag2Zn2P4", "space_group": "P-3m1", "property": "band gap", "method": {"name": "HSE06, without phonons or spin–orbit coupling", "program": "dft", "known_error": "In our tests HSE06 closed several narrow gaps, of up to 0.3 eV, and an optical one of 0.75 eV. A zero can also be false where the real crystal has a lower symmetry."}, "structure": {"cell": {"a": 4.122, "c": 13.463}, "sites": [["Mg", "1a", 0, 0, 0], ["Mg", "2c", 0, 0, 0.2637], ["Ag", "2d", "1/3", "2/3", 0.1483], ["Zn", "2d", "1/3", "2/3", 0.5661], ["P", "2d", "1/3", "2/3", 0.381], ["P", "2d", "1/3", "2/3", 0.8767]], "relaxed_in": "r²SCAN", "starting_structure": "a guess, made by putting other elements into a structure that a learned potential had relaxed, and scaling its cell"}, "values": {"band_gap_eV": 0.0}, "ground_state": {"method": "r²SCAN", "program": "dft", "energy_above_hull_meV_per_atom": 200, "band_gap_eV": 0.0, "magnetic_order": "none"}, "notes_on_the_results": {"notes": ["The valence and conduction bands overlap, by at least 0.27 eV."]}, "run_times": {"this_property": ["HSE06 single point with band energies (11 atoms, 98 k-points, bands at 6 k-points): 29 s on 16 vCPUs (AMD EPYC)."]}}